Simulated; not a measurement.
{"formula": "CoSbS3", "space_group": "Pnma", "property": "point defect", "of": {"defect": "Pr on Sb's site"}, "method": {"name": "r²SCAN supercell at one k-point, searched from several starting structures in PBEsol, corrected for its size, and set against HSE06's band edges, with the 4f electrons of Pr held in the core, as many as Pr³⁺ has", "program": "VASP 6.6.1, with our DFT code for the band edges and the permittivity, and pydefect 0.10.1 for the correction", "known_error": "This sort of defect wasn't checked systematically, but donors' levels deeper than 0.1 eV were 0.4 eV from measured ones on average, and anion vacancies' 0.6 eV; any level at which the 4f shell of Pr gains or loses an electron is missing, and so is any charge that needs one; formation energies were 0.5 eV off for Schottky and Frenkel pairs, nearly all in halides, and a like calculation of neutral oxygen vacancies was 0.8 eV off."}, "notes": ["Charges from +2 to −2 were calculated, in a supercell of 80 atoms whose images lie 11.1 Å apart. There, at one mean-value k-point, away from Γ, VASP relaxed 15 defect structures with PBEsol, and then, with r²SCAN, the best at each charge that the defect held. A relaxation stops, often at its first step in the second functional, once it is predicted to gain under 4 meV more in the first or 8 meV in the second, and that gain is counted. One that runs out of steps may have up to 50 meV left. The size correction (after Kumagai and Oba) uses a static permittivity of 19 to 62 by axis.", "The 4f electrons of Pr are held in the core, so any band edge, level or trapping that they would bring is left out.", "An electron that might trap itself beside it wasn't sought. Only the nearest neighbours are listed, so longer bonds may be left out. HSE06 may make the gap of a non-magnetic compound of Co far too wide, as it does pyrite's by over 1 eV, so levels may lie nearer one edge or both than is given. The edges' error also passes into the formation energies of charged states, and of those with a shallow or localised carrier."], "caution": "Some of these results are doubtful; see the notes after them.", "structure": {"cell": {"a": 8.502, "b": 3.537, "c": 12.551}, "sites": [["Co", "4c", 0.1565, 0.25, 0.0463], ["Sb", "4c", 0.0191, 0.25, 0.6653], ["S", "4c", 0.1831, 0.25, 0.4925], ["S", "4c", 0.2813, 0.25, 0.2067], ["S", "4c", 0.4991, 0.25, 0.5969]], "relaxed_in": "r²SCAN", "starting_structure": "a calculated one from the Alexandria database"}, "values": {"host_band_gap_eV": 1.05, "stable_charges": [0], "transition_levels": [], "formation_energy_with_fermi_level_at_valence_band_top_eV": {"0": 0.71}, "formation_energy_with_fermi_level_in_mid_gap_eV": 0.71, "growth_for_these_energies": {"favours_the_defect": "most", "chemical_potentials_from_elements_at_0_K_eV": {"Pr": -5.72, "Sb": -0.49}, "in_equilibrium_with": ["the phases into which the crystal would decompose, in its place", "solid Sb₂S₃ from the Materials Project", "solid PrSb₃S₆ from OQMD"]}}, "ground_state": {"method": "r²SCAN", "program": "our DFT code", "energy_above_hull_meV_per_atom": 36, "magnetic_order": "none"}, "notes_on_the_results": {"notes": ["Aligned by the mean electrostatic potential, HSE06's valence-band top lies 0.39 eV below r²SCAN's, and its conduction-band bottom 0.20 eV above r²SCAN's, whose gap is 0.46 eV with the supercell's settings. These values leave out spin–orbit coupling, which hardly changes the ground state's gap. Unless it is said below, a deep level stays put while those edges move, so its depth changes by that edge's shift.", "The defect is neutral at every Fermi level, with no level in the gap.", "At a charge of 0, it has 8 S at 2.86 to 3.11 Å, where Sb had 4 S at 2.51 to 2.99 Å, and lies 0.5 Å off the site.", "These energies put the crystal 36 meV per atom above its competing phases of other formulas, so it is taken as level with them, which narrows the chemical potentials' range or fixes them.", "The remaining notes are on the crystal's structure and ground state.", "In r²SCAN, a gap as narrow as this crystal's is often half the real one, or less."]}, "run_times": {"this_property": ["Our DFT code, r²SCAN single point (20 atoms, 32 k-points): 16 s on 4 vCPUs (Intel Xeon).", "Our DFT code, r²SCAN single point (20 atoms, 165 k-points): 17 s on 16 vCPUs (Intel Xeon).", "Our DFT code, HSE06 single point with band energies (20 atoms, 48 k-points, bands at 5 k-points): 94 s on 32 vCPUs (AMD EPYC).", "Our DFT code, r²SCAN single point with band energies (20 atoms, 64 k-points, bands at 4 k-points): 33 s on 4 vCPUs (Intel Xeon).", "Our DFT code, r²SCAN DFPT Γ-point phonons, permittivity and Born charges with their ground state (20 atoms, 60 k-points, further k-points of its own for the field's response): 5.7 min on 16 vCPUs (Intel Xeon).", "Our DFT code, r²SCAN DFPT Γ-point phonons with their ground state (20 atoms, 240 k-points): 4.7 min on 16 vCPUs (Intel Xeon).", "pydefect, finite-size charge corrections, 12 runs: 2 to 4 s each on 4 vCPUs, summing to 30 s.", "Its runs, timed or not, include those on the perfect crystal, and any on an element, but not those behind its hull of competing phases."]}}